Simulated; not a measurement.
{"material": "amorphous SiO₂/largely crystalline HfO₂ with an oxide layer of 50% Mo and 50% Pm", "family": "dipole layers between amorphous silica and largely crystalline hafnia", "design": {"dopant": "Mo", "codopant": "Pm", "share": 50}, "added_cations_1e14_per_cm2": {"Mo": 3.63, "Pm": 3.63}, "method": "Learned potentials made this structure. NEP89 quenched the two films, and PET-MAD relaxed them, and then, with every mass set to 25 u, melted the middle of the stack at 5000 K, held it at 3200 K for 4.5 ps, cooled it to 1400 K in 9 ps and then to 100 K, and relaxed it. r²SCAN in our DFT code at 500 eV (PAW, Γ point, dipole correction) then relaxed it for up to 12 steps, towards 0.12 eV/Å. Atoms tagged 0 stayed where the potentials put them, and those tagged 2 moved as one body. The undoped stacks' and crystalline oxides' values were calculated beforehand in our DFT code, with the same PAW files. A threshold shift is the vacuum step of a blank, which is the same stack with a layer of HfO₂, less this stack's. The learned potential is poor for open 4f shells, so it melted La in place of Pm, and only the DFT relaxation tells the two apart. There Pm is trivalent, with its 4f electrons held in the core, so their levels are left out of the gap.", "check_against_measurements": "This method missed its check: for six elements, differences between mean shifts were 0.32 V off, where 0.25 was allowed and predicting no change gives 0.44. That supports a large change's direction, and not its size. The other quantities are unchecked. No measured shift was compared for Mo. No measured shift was compared for Pm.", "limits": "There is no silicon channel, gate metal or fixed charge, and the layer was put at the interface by hand. The potentials have no explicit long-range electrostatics. PET-MAD's energies favour large dipoles more than r²SCAN's do, so it probably exaggerates differences between layers. The slab's free faces can set its gap. The melt's height is fixed by an assumed volume for each oxide, which the added thickness mostly repeats.", "note": "This is one small glass. Its step scatters from glass to glass by 0.6 to 1.2 V, depending on the layer, so only the mean of many is a prediction. A state's shares are as our DFT code divides it among the atoms, and another division would give other shares.", "caution": "Some of these results are doubtful; see the notes after them.", "zero_of_the_shifts": "The blank only adds HfO₂ to HfO₂, which should shift nothing, yet its vacuum step lies 0.26 ± 0.05 V from that of the stack with no layer, for an unknown cause. So the zero of these shifts is unsure by about that much, and those from the blank were mostly more negative than the measured ones.", "threshold_shift_of_all_cells_V": {"mean": -0.366, "standard_error": 0.074, "cells": 124, "mean_from_the_stack_with_no_layer": -0.095}, "r2SCAN": {"vacuum_step_hafnia_less_silica_eV": -1.937, "slab_gap_eV": 2.54, "highest_filled_state_shares": {"O": 0.95, "Si": 0.03, "Hf": 0.0, "Mo": 0.01, "Pm": 0.01}, "lowest_empty_state_shares": {"O": 0.35, "Si": 0.02, "Hf": 0.01, "Mo": 0.61, "Pm": 0.01}, "threshold_shift_V": -0.008, "largest_force_left_eV_per_angstrom": 0.151, "dopants": {"Mo": {"effective_coordination_number": 3.89, "oxygen_bond_angstrom": 1.776, "share_of_its_oxygens_on_Si": 0.25, "share_of_its_oxygens_on_Hf": 0.25}, "Pm": {"effective_coordination_number": 6.49, "oxygen_bond_angstrom": 2.372, "share_of_its_oxygens_on_Si": 0.16, "share_of_its_oxygens_on_Hf": 0.72}}, "Si_O_Si_bridges": 42, "oxygens_on_one_Si": 12, "O_O_bonds": 0}, "structure_from_the_learned_potentials": {"cell_angstrom": [10.5, 10.5, 30.0], "elements": "O O O O O Si Si O Si Si Si Si O O O O O O Si O O O Si O Si Si O Si Si O O O O O O Si O O O O Si O O O O Si Si Si O O O Si Si Si O O O O O O O Si O O O Si O O Si Si O O Hf Hf O Hf Hf O Hf O O O O O Hf O O O O Hf O O Hf Hf Hf Hf Hf O Hf O O Hf Hf O O O O O O O O Hf O O Hf O Hf O O O O O Hf O O Hf O O O O O Hf O O O O Hf O Hf O O O Hf O O O O O Mo O Mo O O O O O Pm O Pm Mo O O Mo Pm O Pm O O O O", "tags": "11100010101011010011110001001100010111001110101101010011110111000111000021212112221112111112212111112221211122222222222121111112212221112112122211111111111111111111111111", "positions_angstrom": [[7.498, 0.824, 9.854], [1.518, 7.623, 10.021], [7.077, 5.048, 13.919], [3.056, 2.138, 5.318], [9.836, 2.84, 7.611], [6.588, 8.017, 8.567], [10.185, 6.62, 12.685], [6.633, 6.939, 7.363], [2.947, 8.164, 9.453], [5.746, 5.693, 6.875], [5.575, 3.837, 11.208], [9.728, 3.36, 6.056], [9.555, 9.829, 10.409], [6.5, 0.551, 12.204], [7.892, 8.933, 8.413], [3.79, 0.504, 12.147], [4.562, 0.267, 6.485], [6.863, 2.815, 7.551], [5.393, 7.037, 11.134], [2.022, 2.57, 11.829], [6.958, 3.049, 11.632], [6.54, 7.586, 10.12], [1.737, 2.535, 6.152], [1.404, 1.349, 7.228], [3.181, 6.99, 6.731], [1.018, 6.044, 10.094], [0.522, 5.616, 8.56], [4.098, 9.515, 7.352], [10.296, 0.659, 11.006], [1.028, 7.302, 13.145], [2.936, 9.624, 8.503], [5.341, 8.984, 8.241], [10.031, 4.957, 6.181], [1.068, 0.205, 11.896], [1.696, 6.51, 6.33], [2.299, 1.108, 12.434], [4.038, 7.846, 10.651], [2.21, 1.122, 14.065], [3.284, 7.019, 8.365], [5.412, 4.876, 8.237], [5.148, 0.467, 13.068], [0.389, 1.582, 9.778], [5.662, 5.436, 10.981], [1.871, 3.975, 6.92], [4.251, 3.727, 12.112], [6.883, 3.196, 5.956], [0.473, 8.062, 17.859], [2.644, 4.063, 12.022], [3.531, 8.483, 6.229], [0.456, 6.753, 18.862], [0.426, 2.668, 5.196], [5.452, 8.039, 14.203], [5.512, 3.273, 8.351], [0.095, 1.511, 8.183], [8.711, 7.32, 12.998], [2.252, 4.65, 13.453], [2.151, 5.02, 10.753], [1.855, 7.952, 17.062], [6.562, 4.777, 5.826], [5.216, 9.613, 13.945], [9.095, 1.463, 11.801], [8.519, 10.198, 9.193], [9.449, 0.382, 8.085], [4.343, 6.039, 6.151], [8.344, 2.953, 5.348], [7.51, 1.512, 11.366], [5.273, 2.946, 9.879], [5.512, 7.335, 12.736], [0.892, 5.282, 7.021], [4.426, 1.811, 6.109], [4.299, 2.592, 7.532], [5.72, 2.302, 5.261], [7.336, 1.793, 24.374], [0.296, 2.846, 20.758], [2.083, 0.649, 24.794], [0.304, 7.903, 20.76], [3.835, 1.8, 24.374], [7.733, 9.253, 19.025], [9.111, 0.278, 19.621], [2.08, 5.903, 24.802], [0.332, 3.053, 22.795], [9.083, 8.343, 24.743], [7.028, 4.124, 19.108], [0.542, 4.049, 19.097], [3.788, 2.794, 20.678], [5.587, 0.649, 24.797], [5.723, 8.936, 17.239], [5.551, 4.258, 21.176], [7.633, 1.475, 19.137], [7.323, 2.806, 20.69], [5.583, 9.384, 21.0], [0.33, 5.578, 22.987], [3.83, 7.053, 24.371], [2.039, 0.293, 19.464], [9.083, 9.71, 23.265], [5.53, 5.406, 19.475], [7.318, 8.038, 20.623], [3.986, 6.772, 18.707], [7.592, 8.227, 17.148], [5.567, 6.891, 20.834], [9.08, 5.901, 24.804], [0.332, 1.796, 24.374], [5.584, 9.714, 23.268], [5.544, 1.771, 20.73], [5.582, 5.905, 24.801], [2.088, 9.442, 21.103], [8.213, 10.422, 16.744], [3.866, 4.237, 19.177], [7.335, 0.328, 22.976], [5.582, 3.091, 24.748], [9.083, 3.088, 24.757], [2.082, 9.717, 23.265], [2.079, 8.344, 24.737], [0.332, 8.304, 22.784], [7.333, 7.05, 24.374], [0.332, 0.331, 22.979], [9.082, 4.46, 23.282], [7.342, 3.051, 22.795], [5.579, 8.345, 24.743], [9.102, 1.607, 21.127], [3.833, 8.305, 22.785], [7.055, 6.838, 18.667], [2.156, 5.393, 19.193], [2.158, 6.907, 20.684], [7.801, 1.918, 14.661], [3.903, 8.194, 17.178], [2.035, 1.653, 21.005], [7.337, 8.3, 22.787], [3.832, 5.577, 22.988], [3.514, 1.546, 19.002], [3.836, 0.331, 22.981], [5.582, 4.465, 23.279], [2.084, 3.09, 24.749], [9.079, 4.132, 21.028], [9.158, 9.406, 21.152], [1.913, 5.082, 17.129], [0.331, 7.052, 24.371], [3.544, 9.335, 18.943], [3.864, 8.141, 20.636], [9.081, 0.644, 24.795], [9.63, 8.092, 17.03], [7.334, 5.577, 22.987], [2.08, 4.464, 23.278], [3.834, 3.053, 22.792], [5.896, 1.944, 16.886], [0.98, 9.242, 14.996], [9.082, 2.928, 17.053], [6.909, 7.791, 14.985], [8.162, 6.187, 14.477], [9.884, 5.505, 14.012], [8.751, 1.487, 15.992], [1.506, 0.427, 17.304], [0.258, 1.41, 19.178], [4.279, 7.439, 15.21], [3.472, 9.901, 15.986], [5.056, 1.76, 14.058], [5.611, 0.404, 18.765], [3.166, 2.316, 16.173], [1.069, 2.916, 17.082], [4.829, 2.638, 15.678], [5.011, 4.332, 15.666], [9.04, 6.916, 20.633], [1.88, 0.051, 15.548], [2.002, 6.26, 14.9], [0.372, 9.22, 19.076], [8.958, 5.246, 18.705], [10.454, 1.293, 15.436], [2.073, 4.226, 21.093], [10.264, 6.028, 11.164], [8.215, 6.106, 16.286]]}, "structure_after_r2SCAN": {"cell_angstrom": [10.5, 10.5, 30.0], "elements": "O O O O O Si Si O Si Si Si Si O O O O O O Si O O O Si O Si Si O Si Si O O O O O O Si O O O O Si O O O O Si Si Si O O O Si Si Si O O O O O O O Si O O O Si O O Si Si O O Hf Hf O Hf Hf O Hf O O O O O Hf O O O O Hf O O Hf Hf Hf Hf Hf O Hf O O Hf Hf O O O O O O O O Hf O O Hf O Hf O O O O O Hf O O Hf O O O O O Hf O O O O Hf O Hf O O O Hf O O O O O Mo O Mo O O O O O Pm O Pm Mo O O Mo Pm O Pm O O O O", "tags": "11100010101011010011110001001100010111001110101101010011110111000111000021212112221112111112212111112221211122222222222121111112212221112112122211111111111111111111111111", "positions_angstrom": [[7.517, 0.868, 9.832], [1.502, 7.665, 9.998], [6.961, 5.176, 13.854], [3.056, 2.138, 5.318], [9.836, 2.84, 7.611], [6.588, 8.017, 8.567], [10.282, 6.556, 12.773], [6.633, 6.939, 7.363], [2.936, 8.177, 9.435], [5.746, 5.693, 6.875], [5.606, 3.872, 11.184], [9.728, 3.36, 6.056], [9.525, 9.825, 10.402], [6.516, 0.63, 12.167], [7.892, 8.933, 8.413], [3.817, 0.46, 11.995], [4.562, 0.267, 6.485], [6.863, 2.815, 7.551], [5.377, 7.045, 11.079], [2.2, 2.548, 11.389], [7.01, 3.113, 11.586], [6.548, 7.617, 10.121], [1.737, 2.535, 6.152], [1.404, 1.349, 7.228], [3.181, 6.99, 6.731], [1.04, 6.078, 10.075], [0.522, 5.616, 8.56], [4.098, 9.515, 7.352], [10.277, 0.651, 10.974], [1.111, 7.146, 13.384], [2.936, 9.624, 8.503], [5.341, 8.984, 8.241], [10.031, 4.957, 6.181], [1.118, 0.183, 11.741], [1.696, 6.51, 6.33], [2.348, 1.148, 12.155], [4.024, 7.858, 10.626], [2.143, 1.405, 13.745], [3.284, 7.019, 8.365], [5.412, 4.876, 8.237], [5.134, 0.505, 12.96], [0.339, 1.609, 9.77], [5.68, 5.461, 10.913], [1.871, 3.975, 6.92], [4.285, 3.81, 12.105], [6.883, 3.196, 5.956], [0.262, 8.335, 17.45], [2.664, 4.036, 11.858], [3.531, 8.483, 6.229], [0.214, 7.032, 18.466], [0.426, 2.668, 5.196], [5.458, 8.105, 14.087], [5.512, 3.273, 8.351], [0.095, 1.511, 8.183], [8.877, 7.399, 13.09], [2.104, 4.445, 13.287], [2.235, 5.09, 10.655], [1.66, 8.195, 16.684], [6.562, 4.777, 5.826], [5.244, 9.671, 13.84], [9.114, 1.467, 11.807], [8.506, 10.207, 9.18], [9.449, 0.382, 8.085], [4.343, 6.039, 6.151], [8.344, 2.953, 5.348], [7.542, 1.567, 11.335], [5.277, 2.949, 9.882], [5.491, 7.341, 12.67], [0.892, 5.282, 7.021], [4.426, 1.811, 6.109], [4.299, 2.592, 7.532], [5.72, 2.302, 5.261], [7.128, 2.12, 24.008], [0.07, 3.134, 20.406], [1.875, 0.976, 24.428], [0.085, 8.242, 20.381], [3.627, 2.126, 24.008], [7.472, 9.551, 18.696], [8.869, 0.592, 19.139], [1.872, 6.23, 24.436], [0.124, 3.379, 22.429], [8.875, 8.669, 24.377], [6.834, 4.435, 18.783], [0.343, 4.38, 18.788], [3.573, 3.105, 20.323], [5.379, 0.976, 24.431], [5.557, 9.307, 16.916], [5.34, 4.567, 20.827], [7.329, 1.759, 18.812], [7.097, 3.101, 20.331], [5.369, 9.712, 20.622], [0.122, 5.905, 22.621], [3.622, 7.38, 24.006], [1.832, 0.592, 19.124], [8.875, 10.037, 22.899], [5.33, 5.704, 19.144], [7.109, 8.347, 20.296], [3.788, 7.097, 18.385], [7.368, 8.404, 16.908], [5.362, 7.203, 20.509], [8.872, 6.228, 24.438], [0.124, 2.122, 24.009], [5.376, 10.041, 22.903], [5.315, 2.074, 20.417], [5.374, 6.232, 24.435], [1.88, 9.761, 20.752], [8.399, 11.01, 16.754], [3.671, 4.55, 18.837], [7.127, 0.654, 22.61], [5.374, 3.418, 24.383], [8.876, 3.414, 24.391], [1.874, 10.043, 22.899], [1.871, 8.671, 24.371], [0.124, 8.631, 22.418], [7.125, 7.377, 24.008], [0.124, 0.658, 22.613], [8.874, 4.787, 22.916], [7.134, 3.377, 22.43], [5.371, 8.672, 24.377], [8.891, 1.922, 20.695], [3.625, 8.632, 22.419], [6.858, 7.102, 18.366], [1.959, 5.709, 18.872], [1.932, 7.246, 20.313], [7.584, 2.27, 14.57], [3.7, 8.555, 16.848], [1.812, 1.974, 20.656], [7.129, 8.626, 22.421], [3.624, 5.904, 22.622], [3.318, 1.845, 18.67], [3.628, 0.658, 22.615], [5.375, 4.792, 22.913], [1.876, 3.417, 24.383], [8.87, 4.453, 20.681], [8.969, 9.75, 20.753], [1.822, 5.256, 16.826], [0.123, 7.379, 24.005], [3.364, 9.667, 18.608], [3.657, 8.442, 20.28], [8.873, 0.971, 24.429], [9.376, 8.478, 16.69], [7.126, 5.904, 22.622], [1.872, 4.79, 22.912], [3.626, 3.38, 22.426], [5.537, 2.324, 16.743], [0.593, 9.722, 14.666], [9.014, 3.426, 16.858], [6.888, 7.871, 14.872], [8.179, 6.179, 14.412], [9.744, 5.323, 13.855], [8.722, 1.989, 15.799], [1.37, 0.736, 16.997], [0.068, 1.731, 18.801], [4.267, 7.541, 15.078], [3.214, 10.082, 15.549], [4.943, 1.793, 13.944], [5.368, 0.68, 18.534], [2.911, 2.557, 15.85], [0.922, 3.153, 16.918], [4.573, 2.865, 15.399], [4.622, 4.588, 15.214], [8.827, 7.232, 20.276], [1.652, 0.392, 15.214], [2.449, 6.004, 14.76], [0.21, 9.501, 18.678], [8.793, 5.516, 18.497], [10.411, 1.874, 15.148], [1.889, 4.561, 20.742], [10.359, 6.062, 11.215], [8.208, 6.176, 16.214]]}, "notes_on_the_results": {"known_limit": "Where our DFT code holds a lanthanide's 4f shell in the core, it uses pslibrary's PAW files with an added f projector. That projector was set by agreement with VASP, so a repeat in VASP isn't wholly independent. "}, "run_times": ["melt and quench of 2 cells with the learned potential PET-MAD, 64 runs (170 atoms): 2,472 to 7,018 s each on 4 vCPUs (AMD EPYC, Intel Xeon).", "r²SCAN relaxation in our DFT code, 126 runs (170 atoms): 130 to 1,284 s each on 16 vCPUs (AMD EPYC, Intel Xeon).", "HSE06 single point in our DFT code, 4 runs (170 atoms): 498 to 1,972 s each on 16 vCPUs (AMD EPYC, Intel Xeon)."]}